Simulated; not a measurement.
{"formula": "YCu3Al2", "space_group": "P6/mmm", "property": "orbital make-up of the electronic states", "method": {"name": "r²SCAN, with Löwdin's projections of the states", "program": "our DFT code", "known_error": "In our tests on 61 crystals, our DFT code and VASP agreed within 0.05 eV on a centre and 1 point on a share nine times in ten, but another choice of orbitals often changes a share by 10 to 60% of itself, and typically moves a centre by 0.1 eV, or by 0.3 for an early metal's d and 0.7 for a metal's p."}, "notes": ["Our DFT code projects the states on free atoms' orbitals, made orthogonal by Löwdin's method, and our own script averages over energy, so counts and shares are approximate.", "A shell's centre is the mean energy of the middle 80% of its filled states, over all its element's atoms, and its marks are the means around their 10% and 90% points. Its count includes its share of the bonds, so a formally empty shell has one too.", "Energies are from the Fermi level, and states are counted down to −12 eV, or −17 for Y 4d and Al 3p. A shell may have gaps between its marks, so its centre is a mean and needn't be a level. Weight in a distant band can pull a mark far out, and the centre too.", "Densities of states are of both spins, and are converged to about 5%, except beside narrow peaks and in dips. Those at the Fermi level are averaged over about 0.1 eV, so beside a steep edge they take in its tail.", "The rest of the states lies in shells that aren't named, such as most elements' outer s, or in no orbital, as between the atoms. Most metals' empty p shells aren't projected on, so their neighbours' counts and shares take in part of that weight.", "The d shell of Y is wide enough to take in part of the neighbours' states, so its weight in the filled states and at the Fermi level can be too high."], "values": {"filled_shells": {"Y 4d": {"electrons_per_atom": 2.3, "centre_eV": -2.2, "lower_mark_eV": -6.2, "upper_mark_eV": -0.3}, "Cu 3d": {"electrons_per_atom": 9.7, "centre_eV": -3.44, "lower_mark_eV": -4.4, "upper_mark_eV": -2.5}, "Al 3p": {"electrons_per_atom": 2.6, "centre_eV": -3.31, "lower_mark_eV": -6.8, "upper_mark_eV": -0.5}}, "states_at_the_fermi_level_per_eV_per_atom": 0.43, "mean_states_per_eV_per_atom_in_ranges_from_the_fermi_level": {"−1.5 to 0 eV": 0.46, "−0.3 to 0 eV": 0.44, "0 to 0.3 eV": 0.4, "0 to 1.5 eV": 0.36}, "shares_at_the_fermi_level_percent": {"Y 4d": 35, "Al 3p": 32, "Cu 3d": 13, "the rest": 20}, "states_at_the_fermi_level_per_eV_per_atom_of_its_element": {"Y 4d": 0.9, "Cu 3d": 0.11, "Al 3p": 0.42}}, "structure": {"cell": {"a": 5.261, "c": 3.934}, "sites": [["Y", "1a", 0, 0, 0], ["Cu", "3g", 0.5, 0, 0.5], ["Al", "2c", "1/3", "2/3", 0]], "relaxed_in": "r²SCAN", "starting_structure": "a calculated one from the Open Quantum Materials Database"}, "ground_state": {"method": "r²SCAN", "program": "our DFT code", "energy_above_hull_meV_per_atom": 62, "magnetic_order": "none"}, "notes_on_the_results": {"notes": ["Within 1.5 eV of the Fermi level the density of states, per eV and atom and averaged over about 0.1 eV, is highest (0.61) at −0.70 eV. Within 1.5 eV of the Fermi level it is lowest (0.22) at +1.00 eV.", "The remaining notes are on the crystal's structure and ground state.", "The crystal lies 62 meV per atom above another structure of this formula, one built by analogy with a form of CeCu₃Al₂, in space group Cmmm."]}, "run_times": {"this_property": ["Our DFT code, r²SCAN single point with density of states (6 atoms, 576 k-points, 3,825-point k-mesh for the density of states): 46 s on 4 vCPUs (Intel Xeon)."]}}